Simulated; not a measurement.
{"property": "how strain changes a point defect's energies", "host": "zinc-blende ZnTe", "formula": "ZnTe", "defect": "Al on a site of Zn paired with P on a site of Te", "symbol": "Al_Zn–P_Te", "method": "Plane-wave PAW DFT, in a supercell of 256 sites with one k-point away from Γ, Gaussian smearing of 0.01 eV and no symmetry, at 0 K and without vibrations, dispersion or spin–orbit coupling. Each charge starts from its own lowest site, structure and spin, which a search of many sites, rebonded shapes and random moves had found in r²SCAN and HSE06, without strain and with an older build. HSE06 relaxed the atoms to 0.005 eV/Å without strain, and to 0.01 at each strain of the series. DD-r²SCAN and r²SCAN each moved the atoms again, without strain. Each method has its own lattice and elastic constants, and its cutoff's middle is 390 eV in HSE06, 450 eV in DD-r²SCAN and 450 eV in r²SCAN. DD-r²SCAN is a dielectric-dependent global hybrid on r²SCAN, whose 12.7% of exact exchange is the inverse of r²SCAN's optical permittivity. G₀W₀ gives only the slope of the host's gap, on r²SCAN's orbitals and lattice and among 6×6×6 k-points. Each relaxed cell was searched for lower electronic states. A strained one starts from the unstrained structure and magnetic order, so another form may come lower under strain. Dipoles come from the stress less the perfect supercell's, averaged over the defect's own symmetry.", "known_error": "Against measurements, and as a share of their mean size, HSE06 missed the volumes of 12 dopants in Si, Ge, GaAs and diamond by 20% on average, the pressure shifts of 16 levels in Si, Ge, GaAs and InP by 19%, and the traceless dipoles of 6 defects in Si and diamond by 26%, with every clear sign right. Most of those levels' shifts are largely the band's own. No other host was checked, and so no oxide or nitride.", "definitions": "Strain and stress are positive in tension. The conventional cell's a lies along x and its b in the plane of x and y, and tensors are listed as xx, yy, zz, yz, xz and xy. The elastic dipole is minus the formation energy's slope in the strain, with the atoms' chemical potentials fixed. The relaxation volume is that energy's slope in the pressure, where 1 Å³ is 6.24 meV/GPa. It's the crystal's change of volume at a fixed number of sites. An atom's listed neighbours are only its nearest, and may leave out bonds that are over about a tenth longer. Under biaxial strain the crystal is a film on the named plane with a free face, and under uniaxial stress a bar along the named direction with free sides, both by linear elasticity. Slopes are for the printed orientation under each equivalent plane or direction. The series takes at each sign the one that lowers the energy most, as if the defect could turn.", "notes": [], "host_crystal": {"space_group": "F-43m", "a_b_c_Å": {"HSE06": [6.146, 6.146, 6.146], "DD-r²SCAN": [6.111, 6.111, 6.111], "r²SCAN": [6.114, 6.114, 6.114]}, "volume_per_atom_Å3": {"HSE06": 29.02, "DD-r²SCAN": 28.53, "r²SCAN": 28.57}, "bulk_modulus_GPa": {"HSE06": 48, "DD-r²SCAN": 51, "r²SCAN": 50}, "elastic_constants_in_HSE06_GPa": {"C11": 69, "C12": 37, "C44": 32}, "band_gap_eV": {"HSE06": 2.16, "DD-r²SCAN": 2.5, "r²SCAN": 1.8}, "gap_under_pressure_meV_per_GPa": {"HSE06": 109.3, "DD-r²SCAN": 105.4, "r²SCAN": 101.0, "G₀W₀": 112.7}}, "states": [{"charge": 0, "net_spin_μB": 0, "structure_in_HSE06": {"point_group_within_0.04_Å": "3m", "in_words": "One Al has 1 P at 2.34 Å and 3 Te at 2.69 Å, and lies 0.27 Å from a site of Zn, which in the perfect crystal has 4 neighbours at a mean 2.66 Å. One P has 1 Al at 2.34 Å and 3 Zn at 2.37 Å, and lies on a site of Te, which in the perfect crystal has 4 neighbours at a mean 2.66 Å. The host's other largest moves are Zn by 0.30 Å, Zn by 0.30 Å and Zn by 0.30 Å.", "nearest_atoms_Å": ["Al -0.68 0.68 -0.68", "P 0.68 -0.68 0.68", "Zn -0.68 -2.05 2.05", "Zn 2.05 0.68 2.05", "Zn 2.05 -2.05 -0.68", "Te -2.31 -0.69 -2.31", "Te 0.69 2.31 -2.31", "Te -2.31 2.31 0.69"]}, "Bader_charges_and_volumes_in_HSE06": "Al +2.03 e and 8.4 Å³; P -1.30 e and 32.7 Å³; the perfect host's Te -0.64 e and 41.0 Å³; the perfect host's Zn +0.64 e and 17.0 Å³", "elastic_dipole_eV": {"HSE06": [-5.7, -5.7, -5.7, 0.2, -0.2, 0.2], "DD-r²SCAN": [-5.7, -5.7, -5.7, 0.2, -0.2, 0.2], "r²SCAN": [-5.6, -5.6, -5.6, 0.2, -0.2, 0.2]}, "relaxation_volume_Å3": {"HSE06": -19.2, "DD-r²SCAN": -18.1, "r²SCAN": -17.9}, "slopes_of_the_formation_energy": {"meV_per_%_of_biaxial_strain": {"(0 0 1), (0 1 0), (1 0 0)": {"HSE06": 53, "DD-r²SCAN": 52, "r²SCAN": 51}}, "meV_per_%_of_strain_under_uniaxial_stress": {"[1 1 0], [1 0 -1], [0 1 1]": {"HSE06": 24, "DD-r²SCAN": 24, "r²SCAN": 23}, "[1 -1 0], [0 1 -1], [1 0 1]": {"HSE06": 28, "DD-r²SCAN": 28, "r²SCAN": 27}}}}], "agreement_of_the_methods": "Each of the defect's volumes and slopes has 3 methods. Of the 4 that aren't close to zero, they agree on every sign, and their range is a median 3% of the largest size.", "series_in_HSE06": {"hydrostatic_pressure": {"volume_change_%": [-1.5, 0.0, 1.5], "pressure_GPa": [0.74, 0.0, -0.69], "band_gap_eV": [2.234, 2.156, 2.078], "charge_0": {"change_in_formation_energy_meV": [-87, 0, 84], "mean_distance_from_Al_to_its_1_nearest_P_Å": [2.332, 2.342, 2.351], "mean_distance_from_P_to_its_1_nearest_Al_Å": [2.332, 2.342, 2.351]}}, "biaxial_strain_on_(0 0 1)_unless_another_is_named": {"strain_%": [-2.0, -1.0, 0.0, 1.0, 2.0], "stress_GPa": [-1.41, -0.68, 0.0, 0.64, 1.24], "volume_change_per_unit_strain": 0.93, "band_gap_eV": [2.187, 2.174, 2.156, 2.055, 1.957], "charge_0": {"change_in_formation_energy_meV": [-106, -53, 0, 53, 105], "mean_distance_from_Al_to_its_1_nearest_P_Å": [2.33, 2.336, 2.342, 2.348, 2.353], "mean_distance_from_P_to_its_1_nearest_Al_Å": [2.33, 2.336, 2.342, 2.348, 2.353]}}, "uniaxial_stress_along_[1 1 0]_unless_another_is_named": {"strain_%": [-1.0, 0.0, 1.0], "stress_GPa": [-0.66, 0.0, 0.64], "volume_change_per_unit_strain": 0.46, "band_gap_eV": [2.129, 2.156, 2.106], "charge_0": {"direction": ["[1 -1 0]", null, "[1 1 0]"], "change_in_formation_energy_meV": [-28, 0, 24], "mean_distance_from_Al_to_its_1_nearest_P_Å": [2.337, 2.342, 2.342], "mean_distance_from_P_to_its_1_nearest_Al_Å": [2.337, 2.342, 2.342]}}}, "run_times": ["HSE06 relaxation and search for lower states of the perfect supercell, in the DFT code (256 atoms): 110 s on one H100.", "HSE06 relaxation and search for lower states, in the DFT code (256 atoms): 117 s on one H100.", "HSE06 relaxations and searches for lower states under strain of the perfect supercell, in the DFT code, 4 runs (256 atoms): 214 to 430 s each on one H100.", "HSE06 relaxations and searches for lower states under strain, in the DFT code (256 atoms): 923 s on one H100.", "DD-r²SCAN relaxation and search for lower states of the perfect supercell, in the DFT code (256 atoms): 155 s on one H100.", "DD-r²SCAN relaxation and search for lower states, in the DFT code (256 atoms): 157 s on one H100.", "r²SCAN relaxation and search for lower states of the perfect supercell, in the DFT code (256 atoms): 494 s on 32 vCPUs (AMD EPYC).", "r²SCAN relaxation and search for lower states, in the DFT code (256 atoms): 689 s on 32 vCPUs (AMD EPYC 9755)."]}